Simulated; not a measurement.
{"formula": "EuPd", "space_group": "Cmcm", "property": "altermagnetism and spin splitting", "method": {"name": "r²SCAN", "program": "dft", "known_error": "Its classing of a given order agreed with a second analysis for all 137 antiferromagnets in our tests, so it is as sure as the calculated order and structure."}, "notes": ["In the calculated order, spins are opposed in all of the Eu–Eu pairs at 3.81 Å and in none at 3.87 Å. The real crystal's pattern can be another.", "The remaining notes are on the crystal's structure and ground state.", "r²SCAN puts Eu's filled 4f levels too high, which narrows the gap of a compound of divalent Eu or closes it, and its volume can be 5% too small.", "r²SCAN can choose the wrong magnetic order in a metal."], "caution": "The crystal's structure or ground state is in some doubt; see the notes after the results.", "values": {"is_altermagnet": false, "largest_spin_moment_within_a_sphere_μB": 6.79}, "structure": {"cell": {"a": 4.039, "b": 11.107, "c": 4.429}, "sites": [["Eu", "4c", 0, 0.1398, 0.25], ["Pd", "4c", 0, 0.4213, 0.25]], "relaxed_in": "r²SCAN", "starting_structure": "a calculated one from the Materials Project"}, "ground_state": {"method": "r²SCAN", "program": "dft", "energy_above_hull_meV_per_atom": 0, "magnetic_order": "antiferromagnetic", "kind_of_order_is_decided_in_this_method": false}, "notes_on_the_results": {"notes": ["It isn't an altermagnet, since a translation takes one spin's atoms to the other's, which makes the two spins' bands the same at every k-point. None of the orders that were searched is one.", "The remaining notes are on the crystal's structure and ground state.", "The magnetic order is undecided, since the lowest states are too close to rank with confidence."]}}